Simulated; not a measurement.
{"formula": "Y5CSe4", "space_group": "I4/m", "property": "plasma frequency and Fermi velocity", "method": {"name": "r²SCAN", "program": "The DFT code and BoltzTraP2 26.3.1", "known_error": "In our tests on 28 metals, its plasma frequencies missed the measured ones by 13% in the median and were mostly too high, most of all in the magnets Fe and FeSn, at 1.7 and 2.6 times the measured."}, "notes": ["BoltzTraP2 interpolated the bands from 352 irreducible k-points. The sums over the Fermi surface are at 300 K, without spin–orbit coupling. The plasma frequency is Drude's, unscreened. All electrons are taken to have one mean free path λ, which isn't calculated. Correlations that make electrons heavier are left out."], "structure": {"cell": {"a": 8.943, "c": 5.654}, "sites": [["Y", "2a", 0, 0, 0], ["Y", "8h", 0.2386, 0.4099, 0], ["C", "2b", 0, 0, 0.5], ["Se", "8h", 0.0925, 0.6949, 0]], "relaxed_in": "r²SCAN", "starting_structure": "a calculated one from the Open Quantum Materials Database"}, "values": {"plasma_frequency_eV": 4.34, "rms_fermi_velocity_1e5_m_per_s": 6.16, "resistivity_times_mean_free_path_1e-16_ohm_m2": 16.7, "lowest_plasma_frequency_eV": 4.05, "highest_plasma_frequency_eV": 4.85, "resistivity_times_mean_free_path_along_best_axis_1e-16_ohm_m2": 14.7, "resistivity_times_mean_free_path_along_worst_axis_1e-16_ohm_m2": 18.0}, "ground_state": {"method": "r²SCAN", "program": "dft", "energy_above_hull_meV_per_atom": 29, "magnetic_order": "none"}, "notes_on_the_results": {"notes": ["The plasma frequency is 4.05 eV in the ab plane and 4.85 along c, with a root mean square of 4.34. On their own k-mesh, these sums have 0.43 states per eV and atom at the Fermi level.", "The resistivity times λ is 18.0 × 10⁻¹⁶ Ω m² in the ab plane and 14.7 along c, with a harmonic mean of 16.7."]}, "run_times": {"this_property": ["r²SCAN single point with band energies, 5 runs (10 atoms, 256 k-points): from 8 s (bands at 50 k-points) to 17 s (bands at 352 k-points) on 16 vCPUs (AMD EPYC), summing to 69 s.", "BoltzTraP2, band interpolation and Boltzmann transport, 3 runs (10 atoms, 5 bands): from 4 s (50 irreducible k-points) to 5 s (352 irreducible k-points) on 4 vCPUs (Intel Xeon), summing to 14 s.", "Together these used 19 vCPU-minutes."]}}